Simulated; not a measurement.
{"formula": "NbCo2Ni", "space_group": "P4/mmm", "property": "relaxed structure and formation energy", "method": {"name": "r²SCAN", "program": "dft", "known_error": "On magnetic metals in our tests, it missed measured formation enthalpies by 0.08 eV per atom and volumes by 2% on average. Its competing phases and elements may have used any of our builds. Put on one zero, their energies agreed within 0.13 meV per atom in nine of ten, but about one magnetic run in fifty ended in another state."}, "notes": ["A learned potential took the relaxation's first steps, and DFT finished it. No distortion of lower symmetry was looked for, except any that an order of spins or orbitals brings, so the crystal may be unstable against one.", "The hull is built from a list of measured and predicted phases of these elements, in the same method. Most of those were relaxed by a learned potential and then loosely by DFT, which in a few left the potential's cell as it was.", "In our tests the cohesive energies of 22 transition metals missed by 0.4 eV per atom on average, and a compound carries its elements' errors in proportion.", "The states at the Fermi level are averaged over about 0.1 eV.", "The formation energy is relative to bcc Nb, ferromagnetic fcc Co (lower in r²SCAN than its usual form) and ferromagnetic fcc Ni.", "r²SCAN puts the magnetic metals Cr, Fe and Co too low in energy beside many of their compounds, so one that has been made can seem unstable, most of all where that element is among its competing phases. In our tests, the formation energies of CoSb, Co₂P, Zr₂Co, HfCo₂, FeGe, FeSi and Cr₃Si lay about 0.1 to 0.2 eV per atom above measured ones, but those of Pt's alloys with Cr or Fe (CrPt₃, FePt, FePt₃ and Fe₃Pt) lay about as far below.", "r²SCAN can give a metal moments that are too large, or that the real one lacks, and can choose the wrong order."], "structure": {"cell": {"a": 3.663, "c": 3.542}, "sites": [["Nb", "1a", 0, 0, 0], ["Co", "2e", 0, 0.5, 0.5], ["Ni", "1c", 0.5, 0.5, 0]], "relaxed_in": "r²SCAN", "before_relaxation": {"source": "a calculated one from the Alexandria database", "space_group": "P4/mmm", "cell": {"a": 3.703, "c": 3.57}, "sites": [["Nb", "1a", 0, 0, 0], ["Co", "2e", 0, 0.5, 0.5], ["Ni", "1c", 0.5, 0.5, 0]]}}, "values": {"formation_energy_eV_per_atom": -0.098, "energy_above_hull_meV_per_atom": 38, "cohesive_energy_eV_per_atom": 5.23, "band_gap_eV": 0.0, "states_at_fermi_level_per_eV_per_atom": 0.3, "unenhanced_sommerfeld_coefficient_mJ_per_K2_per_mol_of_atoms": 0.7, "density_g_per_cm3": 9.42, "volume_Å3_per_atom": 11.88, "magnetic_order": "ferromagnetic", "kind_of_order_is_decided_in_this_method": true, "net_moment_μB_per_formula_unit": 0.88, "dimensions_of_bonding": 3, "is_polar": false, "nearest_neighbours_Å": {"Co–Ni": 2.55, "Nb–Co": 2.55}, "neighbours": {"Nb": "8 Co at 2.55 Å and 4 Ni at 2.59 Å [cuboctahedron]", "Co": "4 Nb at 2.55 Å, 4 Ni at 2.55 Å and 4 Co at 2.59 Å [cuboctahedron]", "Ni": "8 Co at 2.55 Å and 4 Nb at 2.59 Å [cuboctahedron]"}, "shortest_distances_of_other_pairs_Å": {"Nb–Nb": 3.54, "Ni–Ni": 3.54}, "lowest_mixture_of_other_formulas": [{"formula": "NbCo", "space_group": "Pm-3m", "share_of_atoms": 0.333, "formation_energy_eV_per_atom": -0.127, "structure_is_from": "the Materials Project"}, {"formula": "NbNi3", "space_group": "Pmmn", "share_of_atoms": 0.333, "formation_energy_eV_per_atom": -0.281, "structure_is_from": "the Materials Project"}, {"formula": "Co", "share_of_atoms": 0.333}], "energy_above_that_mixture_meV_per_atom": 38}, "notes_on_the_results": {"notes": ["Another structure of this formula, one built by analogy with a form of VCo₂Ni, in space group R-3m, lies 24 meV per atom below the crystal. That structure has a formation energy of −0.122 eV per atom and 11.9 Å³ per atom, and is listed with 12 atoms in its primitive cell. On its own mesh of k-points, that structure's gap is zero in r²SCAN."]}, "run_times": {"relaxation_and_ground_state": ["The learned potential PET-OMat, first guess at the structure, which DFT may not use (4 atoms): 7 s on 4 vCPUs (Intel Xeon).", "r²SCAN single point, 14 runs: from 8 s (4 atoms, 768 k-points, spin-polarised, light settings) to 74 s (8 atoms, 968 k-points, spin-polarised) on 4 vCPUs (Intel Xeon), summing to 5.6 min.", "r²SCAN single point (16 atoms, 256 k-points, spin-polarised, light settings): 31 s on 16 vCPUs (Intel Xeon).", "r²SCAN relaxation (4 atoms, 768 k-points, spin-polarised, 5 steps): 27 s on 4 vCPUs (Intel Xeon).", "r²SCAN relaxation, 3 runs (spin-polarised): from 17 s (8 atoms, 384 k-points, 5 steps) to 37 s (8 atoms, 968 k-points, 4 steps) on 16 vCPUs (Intel Xeon), summing to 73 s.", "r²SCAN single point (8 atoms, 384 k-points, spin-polarised, light settings): 1.7 min on 4 vCPUs (Intel Xeon).", "r²SCAN single point with band energies (4 atoms, 4,212 k-points, bands at 397 k-points, spin-polarised): 18 s on 16 vCPUs (Intel Xeon).", "Together these used 64 vCPU-minutes."]}}